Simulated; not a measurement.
{"formula": "BaNiPdGe2", "space_group": "I-4m2", "property": "relaxed structure and formation energy", "method": {"name": "r²SCAN", "program": "dft", "known_error": "On alloys and other crystals with few anions or none in our tests, it missed measured formation enthalpies by 0.05 eV per atom and volumes by 1.5% on average. Its competing phases and elements may have used any of our builds. Put on one zero, their energies agreed within 0.13 meV per atom in nine of ten, but about one magnetic run in fifty ended in another state."}, "notes": ["A learned potential took the relaxation's first steps, and DFT finished it. No distortion of lower symmetry was looked for, except any that an order of spins or orbitals brings, so the crystal may be unstable against one.", "The hull is built from a list of measured and predicted phases of these elements, in the same method. Most of those were relaxed by a learned potential and then loosely by DFT, which in a few left the potential's cell as it was.", "In our tests the cohesive energies of 22 transition metals missed by 0.4 eV per atom on average, and a compound carries its elements' errors in proportion.", "The states at the Fermi level are averaged over about 0.1 eV.", "Our list of phases has no other structure of this formula, so none was compared."], "values": {"formation_energy_eV_per_atom": -0.557, "energy_above_hull_meV_per_atom": 63, "cohesive_energy_eV_per_atom": 4.27, "band_gap_eV": 0.0, "states_at_fermi_level_per_eV_per_atom": 0.55, "unenhanced_sommerfeld_coefficient_mJ_per_K2_per_mol_of_atoms": 1.3, "density_g_per_cm3": 6.93, "volume_Å3_per_atom": 21.44, "magnetic_order": "none", "dimensions_of_bonding": 3, "is_polar": false, "nearest_neighbours_Å": {"Ni–Ge": 2.43, "Pd–Ge": 2.43, "Ba–Ge": 3.53}, "neighbours": {"Ba": "8 Ge at 3.53 Å, 4 Ni at 3.59 Å and 4 Pd at 3.59 Å [2 more Ge at 3.98 Å]", "Ni": "4 Ge at 2.43 Å, 4 Pd at 3.06 Å and 4 Ba at 3.59 Å", "Pd": "4 Ge at 2.43 Å, 4 Ni at 3.06 Å and 4 Ba at 3.59 Å", "Ge": "2 Ni at 2.43 Å, 2 Pd at 2.43 Å, 4 Ba at 3.53 Å and 1 Ge at 3.53 Å [1 more Ba at 3.98 Å]"}, "lowest_mixture_of_other_formulas": [{"formula": "BaNi2Ge2", "space_group": "Cmcm", "share_of_atoms": 0.5, "formation_energy_eV_per_atom": -0.522, "structure_is_by_analogy": true}, {"formula": "BaPd2Ge2", "space_group": "Cmcm", "share_of_atoms": 0.5, "formation_energy_eV_per_atom": -0.717, "structure_is_from": "Alexandria"}], "energy_above_that_mixture_meV_per_atom": 63}, "structure": {"cell": {"a": 4.321, "c": 11.483}, "sites": [["Ba", "2a", 0, 0, 0], ["Ni", "2c", 0, 0.5, 0.25], ["Pd", "2d", 0, 0.5, 0.75], ["Ge", "4e", 0, 0, 0.3463]], "relaxed_in": "r²SCAN", "before_relaxation": {"source": "a calculated one from the Alexandria database", "space_group": "I-4m2", "cell": {"a": 4.384, "c": 11.345}, "sites": [["Ba", "2a", 0, 0, 0], ["Ni", "2c", 0, 0.5, 0.25], ["Pd", "2d", 0, 0.5, 0.75], ["Ge", "4e", 0, 0, 0.3491]]}}, "notes_on_the_results": {"notes": ["The formation energy is relative to bcc Ba, ferromagnetic fcc Ni, fcc Pd (ferromagnetic in r²SCAN, unlike the real metal; the moments lower that metal by about 10 meV per Pd atom) and diamond Ge.", "No lower state came from starting with parallel or opposed spins."]}, "run_times": {"relaxation_and_ground_state": ["The learned potential PET-OMat, first guess at the structure, which DFT may not use (5 atoms): 8 s on 4 vCPUs (AMD EPYC).", "r²SCAN single point, 8 runs: from 6 s (5 atoms, 288 k-points, light settings) to 27 s (10 atoms, 144 k-points, spin-polarised, light settings) on 4 vCPUs, summing to 1.9 min.", "r²SCAN single point (10 atoms, 144 k-points, spin-polarised, light settings): 12 s on 16 vCPUs (AMD EPYC).", "r²SCAN relaxation, 2 runs (5 atoms, 5 steps): 21 s (400 k-points) and 21 s (864 k-points) on 4 vCPUs (AMD EPYC).", "r²SCAN single point with band energies (5 atoms, 400 k-points, bands at 184 k-points): 20 s on 4 vCPUs (AMD EPYC).", "Together these used 15 vCPU-minutes."]}}